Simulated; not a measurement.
{"series": "insertion in a surface bond, as the face changes (reaction: SiHSiH₃(g) + H* → SiH₂(SiH₃)*; crystal: Si; cover of the other sites: H)", "what_changes": "the face", "about": "These values are gathered from the members' own records, and the series may have further members that aren't given here. A pair of members is compared in the methods that have both. The methods disagree on it if two put it in opposite orders, each by more than any stated margin, and it's otherwise too close to tell if one is within that margin. Signs are counted likewise. A percentage is null where the mean size is within the margin. Agreement between methods doesn't show that they're right.", "quantities": [{"quantity": "the largest rise on the whole way from the reactants to the products, any desorption included, in eV", "methods_and_checks": ["Plane-wave PAW DFT on slabs in the DFT code, with no zero-point terms. A learned potential proposed the structures, r²SCAN+rVV10 converged them, and any other method is a single point on those. This sort of step hasn't been checked against measurements. Where 17 of our saddles' energies from the gas were set against experiments, mostly for small molecules on silicon and metals, r²SCAN+rVV10 was off by 0.38 eV on average (70% of their mean size), and too low in 16. On the same structures the error was 0.30 eV (55%) in rev-vdW-DF2, 0.28 eV (51%) in RPBE. RPBE has no dispersion term, so can put a state that dispersion binds, as it does a large adsorbed molecule, far too high. The methods' agreement is therefore also counted without it. A value “on a cluster” is a hybrid's on the slab, corrected to the named method on a cluster that is cut from it, and so isn't independent of that hybrid's."], "members": [{"member": "(001)-2×1 with rebonded SB steps, at a surface Si atom that is rebonded to a step", "note": "No saddle was found. Its own record lists a doubt.", "r²SCAN+rVV10": 0.0}, {"member": "(001)-2×1 with unrebonded SB steps, at a surface Si atom at a step's edge", "note": "No saddle was found. Its own record lists a doubt.", "r²SCAN+rVV10": 0.0}, {"member": "(001)-2×1, at a surface Si atom", "note": "No saddle was found. Its own record lists a doubt.", "r²SCAN+rVV10": 0.0}, {"member": "(110), at a surface Si atom", "note": "No saddle was found. Its own record lists a doubt.", "r²SCAN+rVV10": 0.0}, {"member": "(111), at a surface Si atom", "note": "No saddle was found. Its own record lists a doubt.", "r²SCAN+rVV10": 0.0}]}, {"quantity": "the reaction energy, in eV", "methods_and_checks": ["Plane-wave PAW DFT on slabs in the DFT code, with no zero-point terms. A learned potential proposed the structures, r²SCAN+rVV10 converged them, and any other method is a single point on those. This sort of step hasn't been checked against measurements. Where 17 of our saddles' energies from the gas were set against experiments, mostly for small molecules on silicon and metals, r²SCAN+rVV10 was off by 0.38 eV on average (70% of their mean size), and too low in 16. On the same structures the error was 0.30 eV (55%) in rev-vdW-DF2, 0.28 eV (51%) in RPBE. RPBE has no dispersion term, so can put a state that dispersion binds, as it does a large adsorbed molecule, far too high. The methods' agreement is therefore also counted without it. A value “on a cluster” is a hybrid's on the slab, corrected to the named method on a cluster that is cut from it, and so isn't independent of that hybrid's."], "members": [{"member": "(001)-2×1 with rebonded SB steps, at a surface Si atom that is rebonded to a step", "note": "Its own record lists a doubt.", "r²SCAN+rVV10": -3.04, "CCSD(T) on a cluster": -2.9, "HSE06-D3(BJ)": -3.19, "rev-vdW-DF2": -2.84, "RPBE": -2.33, "ωB97M-V": -2.83}, {"member": "(001)-2×1 with unrebonded SB steps, at a surface Si atom at a step's edge", "note": "Its own record lists a doubt.", "r²SCAN+rVV10": -2.89, "HSE06-D3(BJ)": -3.07, "rev-vdW-DF2": -2.67, "RPBE": -1.96, "ωB97M-V": -2.72}, {"member": "(001)-2×1, at a surface Si atom", "note": "Its own record lists a doubt.", "r²SCAN+rVV10": -3.02, "CCSD(T) on a cluster": -2.87, "HSE06-D3(BJ)": -3.15, "rev-vdW-DF2": -2.81, "RPBE": -2.34, "ωB97M-V": -2.79}, {"member": "(110), at a surface Si atom", "note": "Its own record lists a doubt.", "r²SCAN+rVV10": -2.9, "CCSD(T) on a cluster": -2.77, "HSE06-D3(BJ)": -3.04, "rev-vdW-DF2": -2.68, "RPBE": -2.11, "ωB97M-V": -2.69}, {"member": "(111), at a surface Si atom", "note": "Its own record lists a doubt.", "r²SCAN+rVV10": -3.01, "CCSD(T) on a cluster": -2.88, "HSE06-D3(BJ)": -3.17, "rev-vdW-DF2": -2.81, "RPBE": -2.28, "ωB97M-V": -2.8}], "agreement": {"margin": 0.03, "all methods but CCSD(T) on a cluster and RPBE": {"on_each_member's_sign": {"agree": 5, "disagree": 0}, "on_each_pair's_order": {"agree": 6, "disagree": 0, "too_close_to_tell": 4}}, "all methods": {"on_each_member's_sign": {"agree": 5, "disagree": 0}, "on_each_pair's_order": {"agree": 6, "disagree": 0, "too_close_to_tell": 4}}, "HSE06-D3(BJ) against r²SCAN+rVV10": {"on_each_member's_sign": {"agree": 5, "disagree": 0}, "on_each_pair's_order": {"agree": 6, "disagree": 0, "too_close_to_tell": 4}, "mean_difference": -0.152, "mean_absolute_difference_as_percent_of_the_mean_size": 5.1, "mean_absolute_difference_in_changes_between_members_as_percent_of_their_mean_size": 28.6}, "rev-vdW-DF2 against r²SCAN+rVV10": {"on_each_member's_sign": {"agree": 5, "disagree": 0}, "on_each_pair's_order": {"agree": 6, "disagree": 0, "too_close_to_tell": 4}, "mean_difference": 0.21, "mean_absolute_difference_as_percent_of_the_mean_size": 7.1, "mean_absolute_difference_in_changes_between_members_as_percent_of_their_mean_size": 14.3}, "ωB97M-V against r²SCAN+rVV10": {"on_each_member's_sign": {"agree": 5, "disagree": 0}, "on_each_pair's_order": {"agree": 6, "disagree": 0, "too_close_to_tell": 4}, "mean_difference": 0.206, "mean_absolute_difference_as_percent_of_the_mean_size": 6.9, "mean_absolute_difference_in_changes_between_members_as_percent_of_their_mean_size": 28.6}, "RPBE against r²SCAN+rVV10": {"on_each_member's_sign": {"agree": 5, "disagree": 0}, "on_each_pair's_order": {"agree": 6, "disagree": 0, "too_close_to_tell": 4}, "mean_difference": 0.768, "mean_absolute_difference_as_percent_of_the_mean_size": 25.8, "mean_absolute_difference_in_changes_between_members_as_percent_of_their_mean_size": 138.1}, "CCSD(T) on a cluster against r²SCAN+rVV10": {"on_each_member's_sign": {"agree": 4, "disagree": 0}, "on_each_pair's_order": {"agree": 3, "disagree": 0, "too_close_to_tell": 3}, "mean_difference": 0.137, "mean_absolute_difference_as_percent_of_the_mean_size": 4.6, "mean_absolute_difference_in_changes_between_members_as_percent_of_their_mean_size": 16.3}}}]}